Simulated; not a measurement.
{"material": "amorphous Si₉₀Mg₁₀ oxide", "family": "silicate glasses and oxynitrides", "design": {"base": "Si", "second": "Mg", "second_percent": 10, "third": null, "third_percent": 0, "fourth": null, "fourth_percent": 0, "nitrogen": 0}, "nominal_atomic_percent": {"Mg": 3.45, "O": 65.52, "Si": 31.03}, "method": "One cell of this glass, which learned potentials quenched from the melt and DFT then relaxed. One cell's values scatter about the glass's. Springs kept the hot anions from pairing. So fast a quench leaves more disorder than a real glass has, and the composition may really crystallise or unmix. VASP then calculated the cells in r²SCAN+rVV10 at one k-point, without spin. A cell counts as relaxed if no force is over 0.15 eV/Å. A learned potential proposes how the ions follow a strain or a field, and directions in which it slides are pinned. That can leave one cell's modulus a fifth too high. The moduli are Voigt's averages, an upper bound. Neighbours are counted within 1.32 times the cation's usual distance to its three nearest anions, and their means are over the cations. The mean bond length averages each kind of bond's median. The formation energy is from the elements' crystals and molecules, whose runs had their own cutoff and k-meshes, with no correction. The electrons' responses are plain r²SCAN's. The spectrum is of independent electrons on a finer mesh, with the empty bands raised by HSE06's shift. Tauc's line is fitted where α is 30,000 to 200,000 per cm, and no gap is given where it ends well below the cells' lowest transitions. The index is at 633 nm, from ε∞ in a finite field, with that spectrum's dispersion.", "check_against_measurements": {"summary": "Against measurements on dense films and bulk glasses of oxides and oxynitrides, this method's mean error, and its root-mean-square error in a change, were: density 1% low and 5% (45 cases); Young's modulus 18% low and 21% (29 cases); index 1% high and 3% (34 cases); dielectric constant κ 3% low and 37% (76 cases); Tauc gap 13% low and 23% (31 cases, and 1 with no value). Over amorphous materials of all sorts, they were 1% high and 2% for 50 bond lengths, and 1% high and 13% for 53 coordination numbers. No formation energy or thermal conductivity was compared.", "properties": {"density": {"bar": "met", "least_change_taken_as_resolved": "12%"}, "Young's modulus": {"bar": "missed, with an error in a change of 21% (23% among films), against a bar of 11% and 64% for predicting no change", "least_change_taken_as_resolved": "26%"}, "refractive index": {"bar": "missed, with an error in a change of 4.1% among films, against a bar of 3.5% and 19% for predicting no change", "least_change_taken_as_resolved": "7%"}, "dielectric constant κ": {"bar": "missed, with an error in a change of 37% (45% among films), against a bar of 15% and 90% for predicting no change", "least_change_taken_as_resolved": "57%"}, "Tauc gap": {"bar": "missed, with an error in a change of 23%, against a bar of 9% and 39% for predicting no change", "least_change_taken_as_resolved": "26%"}, "mean bond length": {"bar": "missed, with an error in a change of 2.7% among films, against a bar of 2% and 22% for predicting no change", "least_change_taken_as_resolved": "4%"}, "mean coordination number": {"bar": "missed, with an error in a change of 13% (15% among films), against a bar of 10% and 69% for predicting no change", "least_change_taken_as_resolved": "17%"}}}, "atoms_in_the_cell": {"Mg": 4, "O": 66, "Si": 31}, "density_g_per_cm3": 2.386, "youngs_modulus_gpa": 64.85, "mean_coordination": 4.0, "mean_bond_length_angstrom": 1.664, "formation_energy_ev_per_atom": -2.938, "bulk_modulus_gpa": 42.234, "shear_modulus_gpa": 26.064, "failures": [], "structure_from_the_learned_potential": {"cubic_cell_side_angstrom": 11.251, "positions_angstrom": {"Mg": [[2.839, 8.421, 2.556], [2.913, 5.807, 1.601], [3.471, 1.08, 5.903], [4.254, 7.565, 9.368]], "O": [[4.198, 7.416, 1.55], [5.779, 4.284, 4.809], [3.507, 10.189, 6.256], [6.597, 10.484, 4.396], [0.935, 9.881, 5.093], [1.432, 5.874, 5.405], [5.935, 0.674, 9.835], [5.267, 1.336, 5.415], [5.67, 6.309, 9.704], [4.042, 6.186, 6.121], [1.016, 10.935, 2.314], [4.426, 3.431, 2.613], [10.48, 5.956, 3.315], [7.895, 1.515, 4.672], [0.458, 9.728, 0.048], [10.838, 0.123, 9.274], [1.454, 6.966, 2.157], [8.175, 8.441, 4.766], [4.967, 1.838, 0.606], [7.369, 0.465, 0.711], [2.144, 8.254, 6.712], [0.33, 6.717, 7.658], [8.719, 3.434, 9.018], [6.618, 6.092, 6.517], [2.991, 10.03, 3.714], [2.033, 1.054, 4.579], [8.665, 8.377, 7.394], [6.815, 7.097, 0.632], [7.86, 3.776, 6.54], [10.865, 8.666, 2.432], [9.796, 10.189, 5.952], [6.417, 8.414, 2.72], [11.245, 5.643, 10.004], [5.598, 8.064, 5.049], [5.519, 10.753, 7.574], [3.283, 0.999, 2.277], [9.744, 10.746, 1.31], [2.269, 6.984, 9.23], [7.134, 2.883, 10.973], [5.925, 1.285, 2.921], [7.005, 1.723, 7.774], [8.538, 6.308, 10.079], [9.449, 1.728, 11.03], [9.845, 3.356, 4.078], [10.526, 7.688, 5.54], [3.589, 9.409, 8.995], [3.477, 5.436, 3.718], [0.523, 2.42, 8.599], [0.472, 0.499, 6.81], [0.738, 9.131, 8.747], [7.132, 8.418, 9.585], [9.437, 4.302, 0.14], [5.046, 8.135, 7.504], [7.946, 10.669, 8.541], [5.818, 5.728, 2.62], [2.041, 4.515, 8.661], [9.039, 1.733, 2.348], [10.336, 5.124, 5.847], [9.625, 9.112, 9.795], [2.969, 2.303, 7.338], [2.387, 5.178, 11.184], [2.827, 7.863, 4.458], [10.485, 0.81, 4.396], [9.573, 1.747, 7.349], [8.142, 5.323, 4.451], [10.272, 6.713, 0.863]], "Si": [[9.864, 5.781, 10.868], [8.343, 9.125, 8.808], [1.419, 7.863, 8.084], [5.794, 7.187, 1.859], [6.723, 8.906, 4.223], [1.904, 3.043, 8.145], [10.906, 1.144, 8.033], [6.387, 0.862, 4.432], [11.05, 9.859, 9.818], [6.603, 0.312, 8.426], [7.106, 4.834, 5.599], [9.285, 8.668, 5.917], [7.013, 6.928, 10.277], [2.902, 6.33, 4.992], [4.631, 1.863, 2.173], [5.383, 7.101, 6.313], [11.086, 7.044, 2.222], [4.96, 4.673, 3.483], [2.269, 0.21, 3.266], [8.696, 3.112, 10.602], [9.306, 1.829, 3.928], [6.354, 1.463, 11.164], [2.441, 9.287, 5.317], [11.155, 10.021, 1.566], [8.909, 0.831, 1.038], [1.614, 5.556, 9.881], [11.111, 11.03, 5.486], [0.042, 6.383, 6.114], [4.333, 9.669, 7.63], [9.714, 4.935, 4.342], [8.277, 2.687, 7.648]]}}, "structure_relaxed_by_dft": {"cubic_cell_side_angstrom": 11.21, "positions_angstrom": {"Mg": [[2.839, 8.398, 2.526], [2.909, 5.774, 1.613], [3.423, 1.068, 5.901], [4.25, 7.552, 9.355]], "O": [[4.194, 7.386, 1.528], [5.767, 4.256, 4.802], [3.49, 10.16, 6.233], [6.533, 10.468, 4.387], [0.921, 9.816, 5.069], [1.418, 5.854, 5.372], [5.881, 0.689, 9.747], [5.193, 1.37, 5.366], [5.647, 6.27, 9.643], [4.032, 6.153, 6.104], [0.984, 10.916, 2.294], [4.44, 3.459, 2.553], [10.453, 5.924, 3.29], [7.842, 1.529, 4.675], [0.469, 9.656, 0.057], [10.78, 0.109, 9.267], [1.46, 6.955, 2.145], [8.151, 8.454, 4.73], [4.892, 1.797, 0.579], [7.299, 0.431, 0.67], [2.163, 8.205, 6.683], [0.33, 6.682, 7.637], [8.679, 3.436, 8.999], [6.612, 6.076, 6.506], [2.973, 10.006, 3.685], [1.951, 1.024, 4.602], [8.601, 8.336, 7.364], [6.812, 7.033, 0.624], [7.875, 3.777, 6.506], [10.809, 8.638, 2.449], [9.783, 10.16, 5.981], [6.395, 8.428, 2.681], [0.001, 5.598, 9.964], [5.583, 8.026, 5.015], [5.534, 10.701, 7.497], [3.227, 1.069, 2.319], [9.681, 10.674, 1.266], [2.273, 6.962, 9.206], [7.076, 2.872, 10.947], [5.905, 1.3, 2.887], [7.009, 1.719, 7.708], [8.518, 6.289, 10.007], [9.389, 1.715, 10.987], [9.803, 3.335, 4.029], [10.471, 7.65, 5.521], [3.601, 9.397, 8.979], [3.466, 5.411, 3.703], [0.575, 2.383, 8.625], [0.506, 0.486, 6.813], [0.754, 9.104, 8.703], [7.086, 8.398, 9.569], [9.375, 4.299, 0.168], [5.029, 8.109, 7.476], [7.935, 10.64, 8.53], [5.825, 5.746, 2.654], [2.073, 4.491, 8.645], [8.958, 1.68, 2.34], [10.294, 5.08, 5.826], [9.598, 9.038, 9.76], [3.013, 2.262, 7.361], [2.387, 5.146, 11.161], [2.839, 7.836, 4.427], [10.427, 0.798, 4.388], [9.583, 1.766, 7.333], [8.114, 5.323, 4.422], [10.24, 6.712, 0.844]], "Si": [[9.828, 5.762, 10.821], [8.307, 9.084, 8.784], [1.425, 7.825, 8.051], [5.791, 7.175, 1.843], [6.692, 8.897, 4.194], [1.957, 3.004, 8.175], [10.894, 1.133, 8.034], [6.336, 0.884, 4.415], [11.015, 9.801, 9.787], [6.595, 0.317, 8.361], [7.095, 4.825, 5.582], [9.246, 8.649, 5.901], [6.989, 6.887, 10.224], [2.892, 6.304, 4.977], [4.601, 1.877, 2.154], [5.371, 7.072, 6.291], [11.047, 7.021, 2.211], [4.961, 4.669, 3.476], [2.223, 0.221, 3.264], [8.642, 3.108, 10.58], [9.251, 1.813, 3.913], [6.289, 1.447, 11.096], [2.436, 9.246, 5.289], [11.095, 9.975, 1.56], [8.836, 0.799, 1.016], [1.623, 5.529, 9.853], [11.096, 10.999, 5.476], [0.03, 6.347, 6.095], [4.329, 9.641, 7.6], [9.681, 4.91, 4.314], [8.276, 2.692, 7.616]]}}, "run_times": ["melt and quench on the learned potential PET-MAD-S 1.6, 4 runs (99 to 101 atoms): 3,915 to 6,703 s each on 4 vCPUs (AMD EPYC, Intel Xeon).", "r²SCAN+rVV10 relaxation in VASP, 6 runs (99 to 101 atoms): 216 to 407 s each on 16 vCPUs (AMD EPYC, Intel Xeon).", "r²SCAN response to a field in VASP, 4 runs (99 to 101 atoms): 1,406 to 1,574 s each on 16 vCPUs (AMD EPYC).", "r²SCAN+rVV10 force constants in VASP, 4 runs (99 to 101 atoms): 446 to 697 s each on 16 vCPUs (AMD EPYC, Intel Xeon).", "r²SCAN+rVV10 elastic constants in VASP, 6 runs (99 to 101 atoms): 618 to 1,498 s each on 16 vCPUs (AMD EPYC, Intel Xeon).", "HSE06 levels in VASP, 4 runs (99 to 101 atoms): 126 to 330 s each on 16 vCPUs (AMD EPYC, Intel Xeon).", "r²SCAN optical spectrum in VASP, 4 runs (99 to 101 atoms): 366 to 690 s each on 16 vCPUs (AMD EPYC).", "melt and quench on the learned potential PET-MAD-S 1.6 (with VASP's single points, to correct its pressure), 2 runs (99 to 101 atoms): 9,168 to 9,471 s each on 4 vCPUs (AMD EPYC).", "r²SCAN response to a field in VASP (again, by damped steps, as the Born charges had missed their sum rule), 2 runs (99 to 101 atoms): 947 to 2,259 s each on 16 vCPUs (AMD EPYC, Intel Xeon)."]}